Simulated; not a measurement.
{"property": "binding of a point defect to a dislocation", "host": "ZnS", "host_structure": "zinc-blende", "dislocation": "30° Shockley partial", "burgers_vector": "1/6⟨112⟩, 2.20 Å long", "line": "⟨110⟩", "glide_plane": "{111}", "core": "S core", "form": "glide set, unreconstructed", "defect": "Cd in place of Zn", "series": ["Substitutes for Zn, and its vacancy, at the 30° Shockley partial (S core) in ZnS, by defect", "Cd in place of Zn at the dislocations of ZnS, by dislocation"], "definition": "The defect's energy in the perfect crystal less that at its best place found at the core, each over the same cell without it, so that a positive value means attraction. The defect is defined by the atoms added and removed, and may take any shape. The main value has the Fermi level at the middle of each method's own gap, and on each side the charge that HSE06 makes stable there, among those found. The cores' own bands keep their filling.", "cell": "A periodic cell of 576 atoms, 15.2 Å long along the line, has two straight dislocations of opposite sign, joined by a ribbon of intrinsic stacking fault. Each lies 18 Å from the nearest other, and the cell was strained to cancel its mean stress, except along the line. The two cores are chemically unlike, and can carry opposite charges, which shifts each one's electrostatic potential. One dislocation takes the defect.", "method": "Plane-wave PAW DFT in our DFT code, at 0 K, with no vibrations or spin–orbit coupling. Every run has a cutoff of 330 eV (the middle of its fade, and below the program's default for many elements) and Gaussian smearing of 0.01 eV. r²SCAN relaxed the structures, at its own lattice. The values in HSE06 and a dielectric-dependent r²SCAN hybrid (18.4% exact exchange, which is 1/ε∞ in r²SCAN) are single points on those. Each supercell's energy follows our DFT code's search for lower electronic states, magnetic ones included. The reference is a perfect supercell of 576 atoms with the same length along the line. Forces are under 0.02 eV/Å, at the k-point (¼, ¼, ¼). Charged cells have Kumagai and Oba's correction, with r²SCAN's static permittivity (a mean of 8.5), and the two cells are aligned by the potential at the atoms farthest from the cores. A charge counts only where our own test finds its carriers bound to the defect, and not spread through the cell or along a core. A carrier that only a hybrid's own relaxation would trap is missed.", "search": "At the core the learned potential PET-MAD made 56 relaxations, from unlike sites and from random leaps. At each charge of the main search another learned potential relaxed 36 starts. DFT relaxed 29 structures: the lowest of those and some sites picked for their strain or bonding, and at other charges its own lowest and some with a bond opened. The perfect crystal was searched likewise, with 4 in DFT.", "known_errors": "This kind of calculation missed its small check against measurements. In Si, r²SCAN binds neutral O 44% and neutral B 90% more strongly than measured, and neutral Au 53% more weakly, though measurements average over sites. A weaker check of sites, mostly against images of nitride alloys, passed with 9 of 10: in eight cases in GaN, AlN and diamond (four from one experiment) r²SCAN puts the solute on the observed side of the core, as its size alone would, and in GaN it picks the dislocation that gathers more Al, but not the one that gathers more Mg. Binding energies in other hosts, and the charge levels, are unchecked. In 15 repeats, a cell with 1.8 times the atoms changed r²SCAN's binding by 0.025 eV (3%) on average, and by up to 0.08 eV (20%) for a charged dopant in GaAs. In 5, a longer line changed it by 0.016 eV (1%) on average. In 29 random cases, two searches from different seeds, one twice as wide and neither with exchanges of atoms, gave main values within 0.05 eV in 25. For a vacancy and an interstitial in SiC they differed by 0.6 and 0.7 eV (19 and 66%). In 6 cases the energy at some charge differed by over 0.1 eV, so the other charges and the levels are less sure. On 67 bindings in 14 semiconductors, r²SCAN in VASP differed by 0.024 eV (2%) on average, and at most by 0.18 eV (43%), for Cu in InP. That leaves out five in which VASP ended in another spin state, and those in which it gave no value. In 58 tests of r²SCAN, PBEsol and RPBE on small cells, these settings gave forces within 0.5% of those at 600 eV with the default cores.", "doubts": ["Some of these results are doubtful; see the notes after them."], "charge": {"at_the_core": 0, "in_the_perfect_crystal": 0}, "binding_energy_eV": {"r²SCAN": 0.24, "HSE06": 0.22, "dielectric-dependent r²SCAN hybrid": 0.23}, "by_charge": {"+3": {"r²SCAN at the core": "4 S at 2.51–2.55 Å, 1.0 μB, but not stable while the clean core is neutral, so the core itself may hold these carriers", "r²SCAN in the perfect crystal": "not calculated"}, "+2": {"r²SCAN at the core": "4 S at 2.49–2.69 Å, 0.0 μB, but not stable while the clean core is neutral, so the core itself may hold these carriers", "r²SCAN in the perfect crystal": "leaves holes in a band"}, "+1": {"r²SCAN at the core": "4 S at 2.50–2.56 Å, 1.0 μB, but not stable while the clean core is neutral, so the core itself may hold these carriers", "r²SCAN in the perfect crystal": "not calculated"}, "0": {"r²SCAN at the core": "4 S at 2.49–2.62 Å, 0.0 μB", "r²SCAN in the perfect crystal": "4 S at 2.50 Å, 0.0 μB", "binding_eV": {"r²SCAN": 0.24, "HSE06": 0.22}}, "−2": {"r²SCAN at the core": "changes the other dislocation's bonds, probably by passing carriers to it", "r²SCAN in the perfect crystal": "leaves electrons in a band"}}, "charge_levels": {"about": "Transitions between the charges that count, in eV above the perfect crystal's valence edge, so with no shallow, hydrogen-like ones. HSE06 has only the charges that r²SCAN makes stable, or nearly so, in or near its gap, at the core or in the crystal. The core's are given only within the window in which the clean core stays neutral, as judged by the clean array's bands and by opening or forming a bond to trap two carriers, with like trials of one.", "r²SCAN": {"crystal's_gap": 2.71, "in_the_perfect_crystal": "none found", "window": [0.99, 2.47], "at_the_core": "none found", "binding_eV_with_the_Fermi_level_at_the_window's_ends": [0.24, 0.24]}, "HSE06": {"crystal's_gap": 3.38, "in_the_perfect_crystal": "none found", "window": [1.42, 3.14], "at_the_core": "none found", "binding_eV_with_the_Fermi_level_at_the_window's_ends": [0.28, 0.22]}}, "by_place": {"about": "r²SCAN's binding at each unlike place that it relaxed, with the charge 0 there and in the perfect crystal.", "columns": ["x from the core's middle (Å)", "y", "the clean site's volume (% over the crystal's)", "nearest atoms", "binding (eV)"], "rows": [[-2.4, 3.5, 1.0, "4 S at 2.49–2.62 Å", 0.24], [0.9, 3.6, 4.2, "4 S at 2.50–2.58 Å", 0.22], [-1.2, 0.6, 0.0, "5 S at 2.43–2.98 Å", 0.21], [2.0, 0.6, -0.4, "5 S at 2.43–3.02 Å", 0.2], [9.3, -8.6, 0.0, "4 S at 2.50 Å", 0.0, "between the dislocations"], [0.4, -2.3, -1.7, "4 S at 2.44–2.56 Å", -0.02]]}, "structures_in_r²SCAN": {"about": "Of the main states. Atoms are given in Å from the guest, with z along the line, and at the core y normal to {111}. The crystal's nearest neighbours are 2.33 Å apart. A Löwdin charge depends on its basis, and suits only a comparison of the two places.", "clean_core": {"period_ang": 3.81, "in_7.62_ang_of_line": {"rings_of_3_4_5_or_7_atoms": {}, "atoms_without_their_four_usual_neighbours": {"S bonded to 3 Zn": 2}}, "shortest_and_longest_bonds_ang": {"Zn–S": [2.24, 2.51]}, "least_and_greatest_bond_angle_deg": [86, 135]}, "at_the_core": {"ang_from_the_core's_middle": 4.3, "side": "away from the extra half-plane (stretched)", "clean_site's_Voronoi_volume_percent_over_the_crystal's": 1.0, "clean_site's_neighbours": {"S": 4}, "nearest_atoms": "4 S at 2.49–2.62 Å", "ang_off_its_site": 0.23, "host_atoms_that_moved_over_0.3_bonds": 1, "Lowdin_charge_e": 1.31, "moment_added_to_the_cell_muB": 0.0, "atoms": ["Cd 0.00 0.00 0.00", "S 1.18 -0.63 -2.10", "S 1.28 -0.64 2.08", "S -2.46 -0.56 -0.22", "S 0.00 2.62 -0.02", "S -0.41 -3.64 -0.51", "Zn 0.00 0.23 3.80", "Zn 3.38 0.13 -1.76", "Zn -3.43 0.28 1.70", "Zn 0.86 -2.99 -2.29", "Zn -2.53 -2.91 -0.50", "Zn -0.03 0.20 -3.92", "Zn 2.22 3.33 0.09", "Zn -1.11 3.37 1.86", "Zn -1.10 3.35 -1.94", "Zn 3.44 0.20 2.11", "Zn -3.43 0.27 -2.14", "Zn 1.56 -2.99 2.30"]}, "in_the_perfect_crystal": {"nearest_atoms": "4 S at 2.50 Å", "ang_off_its_site": 0.0, "host_atoms_that_moved_over_0.3_bonds": 0, "Lowdin_charge_e": 1.32, "moment_added_to_the_cell_muB": 0.0, "relaxation_volume_from_the_cell's_pressure_ang3": 10.3, "atoms": ["Cd 0.00 0.00 0.00", "S 1.18 -0.84 2.04", "S 1.18 -0.84 -2.04", "S 0.00 2.50 0.00", "S -2.36 -0.84 0.00", "Zn 0.00 0.00 -3.85", "Zn 0.00 0.00 3.85", "Zn -1.11 3.15 -1.93", "Zn -3.34 0.00 -1.93", "Zn -1.11 3.15 1.93", "Zn -3.34 0.00 1.93", "Zn 2.23 3.15 0.00", "Zn -2.23 -3.15 0.00", "Zn 3.35 0.00 -1.93", "Zn 3.35 0.00 1.93", "Zn 1.12 -3.16 -1.93", "Zn 1.12 -3.16 1.93"]}}, "notes_on_the_results": {"doubts": ["With the guest replaced by Zn again, the dislocation relaxed up to 0.11 eV below the clean cell in r²SCAN. In every method such a fall is taken off the binding of each state whose core has changed in that way, which the main one's hasn't. A state that is only about halfway there is unsure by the whole fall, and a level includes any difference between its two charges' falls."]}, "run_times": ["r²SCAN relaxation of the host alone in the dipole's cell, with a search for lower electronic states, in our DFT code (576 atoms): 43 s on one H100.", "a search of a defect's sites and shapes, with the learned potential PET-MAD, 2 runs (576 atoms): 221 to 279 s each on 16 vCPUs (AMD EPYC 9755).", "r²SCAN relaxation of the defect in the dipole's cell, with a search for lower electronic states, in our DFT code, 29 runs (576 atoms): 39 to 315 s each on one H100.", "relaxations with a learned potential, and not DFT, 8 runs (576 atoms): 6 to 20 s each on one shared H100.", "r²SCAN relaxation of the host after the guest has left, in the dipole's cell, with a search for lower electronic states, in our DFT code, 9 runs (576 atoms): 41 to 67 s each on one H100.", "HSE06 single point of the defect in the dipole's cell, with a search for lower electronic states, in our DFT code, 5 runs (576 atoms): 87 to 92 s each on one H100.", "HSE06 single point of the host alone in the dipole's cell, with a search for lower electronic states, in our DFT code (576 atoms): 93 s on one H100.", "HSE06 single point of the host after the guest has left, in the dipole's cell, with a search for lower electronic states, in our DFT code (576 atoms): 88 s on one H100.", "r²SCAN relaxation of carriers that the clean core traps, in the dipole's cell, with a search for lower electronic states, in our DFT code, 7 runs (576 atoms): 48 to 412 s each on one H100.", "HSE06 single point of carriers that the clean core traps, in the dipole's cell, with a search for lower electronic states, in our DFT code, 3 runs (576 atoms): 89 to 92 s each on one H100.", "dielectric-dependent r²SCAN hybrid single point of the defect in the dipole's cell, with a search for lower electronic states, in our DFT code (576 atoms): 126 s on one H100.", "dielectric-dependent r²SCAN hybrid single point of the host alone in the dipole's cell, with a search for lower electronic states, in our DFT code (576 atoms): 127 s on one H100.", "r²SCAN relaxation of the host alone in the perfect supercell, with a search for lower electronic states, in our DFT code (576 atoms): 36 s on one H100.", "r²SCAN relaxation of the defect in the perfect supercell, with a search for lower electronic states, in our DFT code, 4 runs (576 atoms): 40 to 51 s each on one H100.", "HSE06 single point of the defect in the perfect supercell, with a search for lower electronic states, in our DFT code (576 atoms): 88 s on one H100.", "HSE06 single point of the host alone in the perfect supercell, with a search for lower electronic states, in our DFT code (576 atoms): 92 s on one H100.", "dielectric-dependent r²SCAN hybrid single point of the defect in the perfect supercell, with a search for lower electronic states, in our DFT code (576 atoms): 128 s on one H100.", "dielectric-dependent r²SCAN hybrid single point of the host alone in the perfect supercell, with a search for lower electronic states, in our DFT code (576 atoms): 130 s on one H100."]}